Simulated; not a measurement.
{"formula": "Sc2OsIr", "space_group": "Fm-3m", "property": "Mössbauer parameters", "of": {"nucleus": "193Ir"}, "method": {"name": "r²SCAN", "program": "dft", "known_error": "In our tests its isomer shifts missed 7 measured ones by 0.12 mm/s on average, of a range of 2.5, but none was in an alloy."}, "notes": ["The parameters are for atoms at rest. They are calculated with harder PAW data than usual. Velocities are for the γ ray of 73 keV.", "The isomer shift is against Ir metal, from the density at the nucleus by a straight line that is fitted to the measured shifts of 7 sites. So few sites make the known error itself unsure, and five of them are complex ions, which we calculated in salts of our own choice.", "The values leave out spin–orbit coupling."], "values": {"sites": {"Ir": {"isomer_shift_mm_per_s": 1.18, "quadrupole_splitting_mm_per_s": 0}}}, "structure": {"cell": {"a": 6.408}, "sites": [["Sc", "8c", 0.25, 0.25, 0.25], ["Os", "4a", 0, 0, 0], ["Ir", "4b", 0.5, 0.5, 0.5]], "relaxed_in": "r²SCAN", "starting_structure": "a calculated one from the Materials Project"}, "ground_state": {"method": "r²SCAN", "program": "dft", "energy_above_hull_meV_per_atom": 15, "magnetic_order": "none"}, "notes_on_the_results": {"notes": ["By Löwdin's projections, Ir's d orbitals hold 8.11 electrons. These counts move charge from anions to cations, so they compare only between sites with like neighbours, and to about 0.03 electron."]}, "run_times": {"this_property": ["r²SCAN single point with electric field gradients, 2 runs (4 atoms, 800 eV cutoff): 14 s (18×18×18 k-mesh) and 24 s (25×25×25 k-mesh) on 4 vCPUs (AMD EPYC).", "r²SCAN single point (4 atoms, 15×15×15 k-mesh): 5 s on 4 vCPUs (AMD EPYC).", "Together these used 2.9 vCPU-minutes."]}}